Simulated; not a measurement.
{"material": "amorphous Ni₆₀Hf₃₁Ta₉", "nominal_atomic_percent": {"Hf": 31.0, "Ni": 60.0, "Ta": 9.0}, "how_its_cells_were_made": "The learned potential PET-MAD-S 1.6 cooled 6 melts of about 99 atoms (starting temperature 2200 to 2400 K) at 17 to 19 K/ps, with its pressure corrected to DFT's, to 45% of their starting temperature, and then to 300 K in a few ps. VASP, in r²SCAN at one k-point, without spin, then relaxed each glass's atoms and volume at 0 K. So fast a quench leaves more disorder than a real glass has, and the composition may really crystallise or unmix.", "cell": "Number 5 of 6. One cell's values scatter about the glass's.", "atoms_in_the_cell": {"Hf": 31, "Ni": 59, "Ta": 8}, "structure": {"method": "A learned potential's quench, relaxed in r²SCAN by VASP.", "cubic_cell_side_angstrom": 11.219, "positions_angstrom": {"Hf": [[3.06, 1.65, 3.83], [5.5, 6.32, 6.99], [0.54, 8.46, 3.33], [8.4, 7.68, 7.55], [7.45, 3.78, 4.24], [5.22, 2.31, 8.87], [8.79, 8.03, 4.34], [2.26, 3.6, 9.08], [1.67, 3.93, 5.82], [7.17, 10.87, 1.6], [10.75, 6.23, 5.88], [0.3, 10.92, 1.18], [2.18, 6.52, 7.56], [10.8, 2.36, 8.25], [4.59, 9.12, 1.02], [6.97, 9.77, 9.65], [6.64, 10.23, 5.1], [4.12, 10.86, 7.73], [8.48, 4.67, 7.78], [2.08, 2.66, 0.98], [7.81, 7.69, 0.91], [5.47, 1.65, 5.78], [1.67, 10.7, 5.66], [8.54, 1.56, 6.34], [3.9, 8.14, 3.97], [3.64, 4.76, 2.86], [1.78, 7.35, 10.53], [10.84, 10.05, 9.32], [8.81, 4.53, 1.35], [5.11, 1.83, 0.87], [5.16, 6.03, 0.13]], "Ni": [[0.7, 1.0, 3.24], [0.29, 3.97, 10.72], [2.56, 10.24, 3.22], [2.99, 6.92, 1.76], [7.0, 3.49, 10.86], [9.08, 10.31, 0.02], [6.49, 7.31, 9.33], [5.5, 6.8, 2.42], [7.65, 6.13, 3.1], [1.04, 3.57, 3.34], [1.45, 6.05, 3.97], [10.82, 2.59, 1.43], [3.96, 4.24, 7.33], [9.04, 8.24, 9.96], [6.57, 8.83, 2.93], [9.39, 0.68, 2.11], [7.81, 5.73, 10.34], [3.19, 1.45, 10.15], [8.51, 10.08, 6.84], [10.08, 5.09, 3.72], [1.85, 9.14, 8.05], [6.18, 4.36, 1.89], [7.65, 2.33, 1.78], [4.25, 3.67, 5.11], [8.89, 0.35, 8.8], [10.59, 0.09, 7.02], [6.65, 0.36, 7.78], [5.49, 2.43, 3.26], [3.4, 5.99, 5.39], [6.38, 7.71, 5.1], [7.78, 2.47, 8.67], [6.01, 4.7, 8.99], [9.88, 6.91, 2.12], [4.35, 3.72, 10.78], [1.6, 0.59, 8.21], [6.15, 9.0, 7.35], [6.39, 3.79, 6.68], [5.66, 5.5, 4.44], [2.01, 9.09, 1.18], [3.9, 8.51, 6.55], [0.69, 1.34, 10.4], [3.88, 5.8, 9.24], [9.4, 9.44, 2.26], [2.53, 5.08, 0.11], [1.76, 7.96, 5.57], [10.84, 8.43, 0.46], [9.31, 3.87, 9.94], [8.0, 5.87, 5.62], [11.21, 4.94, 8.19], [11.06, 7.48, 8.43], [10.06, 3.77, 5.96], [7.58, 1.15, 3.9], [2.97, 1.82, 6.6], [5.07, 11.12, 3.01], [6.99, 0.97, 10.48], [3.08, 0.21, 1.26], [4.09, 10.73, 5.15], [4.85, 10.89, 10.42], [0.33, 1.75, 5.61]], "Ta": [[9.95, 10.84, 4.36], [9.97, 2.48, 3.77], [10.76, 8.97, 6.34], [10.26, 6.15, 10.39], [0.66, 5.48, 1.67], [2.41, 10.33, 10.23], [4.26, 8.29, 9.12], [9.33, 1.65, 10.92]]}}, "density": {"method": "The volume that VASP's r²SCAN gave after the learned potential's quench.", "known_error": "Against 31 measured amorphous metals it was 3% high on average, and its root-mean-square error in a change was 9%.", "g_per_cm3": 12.3}, "resistivity": {"method": "Calculated by the Kubo–Greenwood formula, in r²SCAN without spin, by our plane-wave PAW DFT code, at 500 eV on a shifted 3×3×3 mesh. The formula's delta function is broadened to a half-width of 0.1 eV at 1/e of its height. The conductivity is averaged over the axes. The structure is VASP's relaxed one, with no thermal motion, so the temperature enters only by the Fermi function. Spin–orbit coupling, localisation beyond the cell, and a real sample's impurities, voids and surfaces are left out.", "known_error": "It narrowly missed our bar on 93 measured amorphous metals with under 40% of Mn, Fe and Co. It was about 10% low on average, and the root-mean-square error of the logarithm was 26% (32% among films), against 53% for one constant. By a split made afterwards, the 71 that are based on transition metals give 21% against 28%, with 83% of clearly different pairs in the right order, where our bar is 85%. All ten that measure over 300 µΩ cm came out at 0.4 to 0.7 of that. Only one of the 93 held nitrogen, and none was a boride or phosphide of an early transition metal.", "cautions": ["Some of these results are doubtful; see the notes after them."], "at_300_k_microohm_cm": 170.0, "at_other_broadenings_microohm_cm": {"0.05 eV": 174.0, "0.2 eV": 170.0, "0.4 eV": 169.0}, "notes_on_the_results": {"cautions": ["In this cell, Bragg reflections are stronger than in most of our glasses, and such partial order can lower the resistivity.", "Among the checked alloys that were calculated at 100 to 200 µΩ cm, one constant did as well as this method (22%), so a small difference from another such alloy may not be real."]}}, "density_of_states": {"method": "Our sums over the same levels, in r²SCAN without spin, by our plane-wave PAW DFT code, each broadened by exp(−x²/s²) with s = 0.15 eV, and counting both spins.", "known_error": "It wasn't checked against measurements. A measured Sommerfeld coefficient is larger than the bare one, by the electrons' coupling to vibrations and spins.", "at_the_fermi_level_per_ev_and_atom": 0.7}, "run_times": ["r²SCAN ground state and Kubo–Greenwood sums in our DFT code (98 atoms): 419 s on 16 vCPUs (AMD EPYC)."]}